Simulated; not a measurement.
{"property": "XPS core-level shifts at a defect", "host": "Hf₀.₅Zr₀.₅O₂ in hafnia's polar orthorhombic form, with Hf and Zr in alternate (001) planes", "formula": "HfZrO4", "space_group": "Pc", "defect": "Al on a site of Zr next to F on a site of O", "symbol": "Al_Zr–F_O(0)", "charge": 0, "series": ["Core-level shifts of Al in Hf₀.₅Zr₀.₅O₂ in hafnia's polar orthorhombic form, with Hf and Zr in alternate (001) planes", "Core-level shifts of F in Hf₀.₅Zr₀.₅O₂ in hafnia's polar orthorhombic form, with Hf and Zr in alternate (001) planes", "Core-level shifts of the host's atoms around a guest on a site of Zr next to F on a site of O in Hf₀.₅Zr₀.₅O₂ in hafnia's polar orthorhombic form, with Hf and Zr in alternate (001) planes"], "method": "Every value is calculated by DFT, and not measured, in the plane-wave PAW program VASP 6.6.1. The cell has 144 sites, on a lattice from r²SCAN in our DFT code, with one mean-value k-point, a cutoff of 410 eV and the PAW files Al_GW, F, Hf_sv_GW, O and Zr_sv. The start is the lowest state of this charge in an earlier search of many sites, shapes and spins, in r²SCAN and HSE06. Its relaxation is in the meta-GGA r²SCAN, as a closed shell. That state's bonds, charges and core levels are used to choose at most three atoms, within 5.5 Å of the defect. On that structure, r²SCAN, the screened hybrid HSE06 and the GGA PBEsol give each one's binding energy as the difference of two total energies (ΔSCF), without and with a whole core hole. Its electron leaves the cell, the valence electrons relax, and the atoms and the other core electrons are held. The hole has no spin, and there is no spin–orbit coupling. Such an energy holds a constant of the PAW file, so only its shift is given, from a reference in the same supercell. Our own code aligns each cell with the perfect one by its far atoms' core levels, and takes out the potential of a charged defect's images, as Kumagai and Oba's point charges (Phys. Rev. B 89, 195205) in the crystal's calculated static permittivity. Bader charges are from critic2, with the smooth valence density summed in the whole density's basins, so they can differ from all-electron ones. The warm-ups start from neutral atoms' density, which in a charged cell draws a harmless warning from VASP's mixer (BRMIX).", "definitions": "A positive shift is to a higher binding energy. It's that between two peaks of one sample, with one Fermi level, in the limit of few defects. A defect that moves the Fermi level also moves all the peaks together, which isn't counted. A charged defect's own potential is counted, with no screening by free carriers or by a nearby defect of the other sign. The initial-state part is from the Kohn–Sham core level in the ground state, and the screening part is the rest, which is negative where the electrons screen the hole better than at the reference. The final state is the one that an SCF with a closed shell reached, and there are no satellites, widths or intensities. Few atoms lie beside a dilute defect, so a shift doesn't show that its peak could be seen. A small v is a vacancy.", "lab_check": "This method missed its lab check, whose mark was a mean miss of 25%. On 36 shifts of a host's atom with one or two known bonds changed, r²SCAN's mean miss was 0.63 eV, or 56% of the measured shifts' mean size (59% in HSE06 and 52% in PBEsol). Of the 34 that were measured at 0.3 eV or more, it gave 33 the right sign and 1 almost no shift, but it gave the smaller shift of Si–H in silicon the wrong sign. All are lines of O, C, Si, Ge or As, so no metal's line was checked, and none was measured at a lone defect in a bulk crystal. They are of the same bond at a surface, at an interface or in a film, where its strain, screening and charge differ. Our shift was too large in 13 of the 14 where our defect was charged (mostly O–H), and too small in 15 of the 22 where it was neutral. On 6 shifts between two forms of a guest, mostly in heavily doped or implanted samples, r²SCAN's mean miss was 2.55 eV (89%), with every sign right. Most of that miss is from two shifts in SiO₂ between forms of opposite charge, which it made about 2.5 times too large.", "known_error": "In our tests in r²SCAN, a cell about twice as large moved 35 shifts at 16 charged defects by a mean 0.02 eV (1.5% of their mean size) and at most 0.08, and 12 shifts at 6 neutral ones by a mean 0.04 eV (6%) and at most 0.15, at a deep defect in silicon. A cutoff of 600 eV with harder PAW files for the light elements moved 20 shifts by a mean 0.01 eV (0.7%). Like atoms' core levels in the perfect cells differ by up to 0.04 eV, and mostly by under 0.01, so a shift of under 0.1 eV means little. Searching 61 defects again, with three times the random moves, found a lower state at 7 of their 183 stable charges (4%).", "notes": ["A list of an atom's neighbours stops at twelve or fourteen, and may skip mere contacts, so more atoms can lie within its range of lengths.", "In our tests on a few gas molecules, the frozen core of this PAW file for Al put two Al 2p shifts a mean 0.15 eV (12%) off all-electron ΔSCF's in PySCF.", "In our tests on a few gas molecules, this PAW file for Hf, with its frozen core, made Hf 4f shifts from the HfO₂ molecule's line about 0.3 eV (19%) larger than all-electron ΔSCF's in PySCF."], "lines": [{"line": "Al 2p", "atom": "Al1", "which": "the defect's own Al", "neighbours_in_r²SCAN": "5 O at 1.90 to 1.98 Å and 1 F at 1.98 Å", "Bader_charge_in_r²SCAN_e": 2.53, "against": "the line of Al_Hf(-1) in the same crystal", "shift_eV": {"r²SCAN": 0.35, "HSE06": 0.35, "PBEsol": 0.33}, "agreement_between_methods": "The three methods agree on the sign. They span 0.02 eV, or 6% of their mean size.", "parts_in_r²SCAN_eV": {"initial_state": 0.26, "screening": 0.09}, "alignment_and_images_included_in_r²SCAN_eV": 0.12, "reference_sites_in_r²SCAN": [{"neighbours": "6 O at 1.89 to 2.12 Å", "Bader_charge_e": 2.52}]}, {"line": "F 1s", "atom": "F2", "which": "the defect's own F", "neighbours_in_r²SCAN": "1 Al at 1.98 Å, 1 Hf at 2.39 Å, 1 Zr at 2.44 Å and 1 O at 2.54 Å", "Bader_charge_in_r²SCAN_e": -0.86, "against": "the line of F_O(+1) in the same crystal", "shift_eV": {"r²SCAN": -0.75, "HSE06": -0.81, "PBEsol": -0.73}, "agreement_between_methods": "The three methods agree on the sign. They span 0.08 eV, or 10% of their mean size.", "parts_in_r²SCAN_eV": {"initial_state": -0.78, "screening": 0.03}, "alignment_and_images_included_in_r²SCAN_eV": -0.24, "reference_sites_in_r²SCAN": [{"neighbours": "2 Hf at 2.14 to 2.28 Å, 1 Zr at 2.32 Å and 5 O at 2.49 to 2.73 Å", "Bader_charge_e": -0.81}]}, {"line": "Hf 4f", "atom": "Hf8", "which": "the Hf whose bonds the defect changes most, or one of several such, which is on or near a site of its own, 2.4 Å from the nearest part of the defect", "neighbours_in_r²SCAN": "6 O at 2.01 to 2.19 Å and 1 F at 2.39 Å", "Bader_charge_in_r²SCAN_e": 2.66, "against": "the line of Hf in the perfect crystal", "shift_eV": {"r²SCAN": 0.24, "HSE06": 0.26, "PBEsol": 0.23}, "agreement_between_methods": "The three methods agree on the sign. They span 0.03 eV, or 12% of their mean size.", "parts_in_r²SCAN_eV": {"initial_state": 0.22, "screening": 0.02}, "alignment_and_images_included_in_r²SCAN_eV": -0.1, "reference_sites_in_r²SCAN": [{"neighbours": "7 O at 2.04 to 2.25 Å", "Bader_charge_e": 2.66}]}], "structure_in_r²SCAN": {"shape": "One Al lies 0.38 Å from a 7-fold site of Zr, with 5 O at 1.90 to 1.98 Å and 1 F at 1.98 Å. One F lies 0.33 Å from a 3-fold site of O, with 1 Al at 1.98 Å, 1 Hf at 2.39 Å, 1 Zr at 2.44 Å and 9 O at 2.54 to 2.96 Å. Those two atoms are 1.98 Å apart. The site of O that holds F is of kind 4 of 4, which has 2 Zr at 2.04 to 2.16 Å and 1 Hf at 2.13 Å in the perfect crystal.", "largest_force_eV_per_Å": 0.02, "triplet_above_the_closed_shell_at_this_structure_and_k_point_eV": 4.63, "nearest_and_most_shifted_atoms": {"columns": "atom, x, y and z (Å from the defect's middle), Bader charge (e), and initial-state shift (eV; Al 2p, F 1s, Hf 4f, O 1s and Zr 3d) from its own site in the perfect crystal, or for one of the defect's own atoms from its reference", "rows": ["Al1 -0.524 0.711 0.451 +2.53 +0.26", "F2 0.524 -0.711 -0.451 -0.86 -0.78", "O3 -0.822 -0.336 2.004 -1.41 -0.19", "O4 -1.542 1.989 1.502 -1.41 -0.05", "O5 -1.974 -0.277 -0.419 -1.39 -0.19", "O6 0.987 1.613 1.323 -1.42 -0.30", "O7 -1.150 1.950 -0.967 -1.42 -0.36", "Hf8 0.069 -2.031 -2.386 +2.66 +0.22", "Zr9 2.474 -1.982 0.276 +2.67 +0.14", "O10 1.360 -3.187 -1.048 -1.35 +0.21", "O11 3.214 -0.313 -0.551 -1.31 +0.04", "O12 1.812 -1.012 2.031 -1.31 +0.06", "O13 1.523 1.847 -1.217 -1.27 -0.63", "O14 1.801 -0.986 -3.029 -1.33 +0.01", "O15 -1.251 -2.961 -1.049 -1.34 +0.10", "O16 -0.807 -0.351 -3.066 -1.31 +0.02", "Hf17 2.741 0.707 -2.359 +2.65 -0.24", "Zr18 2.389 3.024 0.185 +2.67 -0.31", "O19 3.775 -3.012 1.491 -1.33 +0.19"]}, "references": {"Al_Hf(-1)": "One Al lies on a 7-fold site of Hf, with 6 O at 1.89 to 2.12 Å.", "F_O(+1)": "One F lies on a 3-fold site of O, with 2 Hf at 2.14 to 2.28 Å, 1 Zr at 2.32 Å and 5 O at 2.49 to 2.73 Å. The site of O that holds F is of kind 3 of 4, which has 2 Hf at 2.04 to 2.13 Å and 1 Zr at 2.17 Å in the perfect crystal."}, "primitive_cell_Å": ["0.0000 5.0511 0.0000", "-0.0077 0.0000 5.0781", "5.2654 0.0000 -0.0080"], "supercell_matrix": [[-2, 1, -1], [1, -2, -1], [-1, -2, 1]], "nearest_image_Å": 12.5}, "run_times": ["r²SCAN relaxation in VASP, with core levels and a triplet's single point, 3 runs (144 atoms): 876 to 996 s each on 16 vCPUs (AMD EPYC).", "r²SCAN relaxation of the perfect cell in VASP, with core levels (144 atoms): 748 s on 16 vCPUs (AMD EPYC).", "r²SCAN single point in VASP, and its Bader charges in critic2, 4 runs (144 atoms): 203 to 252 s each on 16 vCPUs (AMD EPYC, Intel Xeon).", "r²SCAN single points without a core hole and with each, in VASP, from a semilocal warm-up, 5 runs (144 atoms): 366 to 1,071 s each on 16 vCPUs (AMD EPYC, Intel Xeon).", "HSE06 single point without a core hole, in VASP, from a semilocal warm-up, 4 runs (144 atoms): 1,034 to 1,790 s each on 16 vCPUs (AMD EPYC, Intel Xeon).", "HSE06 single point with a core hole, in VASP, from a semilocal warm-up, 10 runs (144 atoms): 953 to 2,104 s each on 16 vCPUs (AMD EPYC, Intel Xeon).", "PBEsol single points without a core hole and with each, in VASP, from a semilocal warm-up, 5 runs (144 atoms): 162 to 459 s each on 16 vCPUs (AMD EPYC, Intel Xeon).", "PBEsol single point without a core hole, in VASP, from a semilocal warm-up (144 atoms): 122 s on 16 vCPUs (AMD EPYC)."]}